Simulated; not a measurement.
{"formula": "BaMn2AmO5", "space_group": "P4/mmm", "property": "relaxed structure and formation energy", "method": {"name": "r²SCAN+U (U = 1.7 eV on Mn)", "program": "dft", "known_error": "On oxides and halides with a U in our tests, it missed measured formation enthalpies by 0.03 eV per atom and volumes by 1% on average."}, "notes": ["DFT took every step of the relaxation. No distortion of lower symmetry was looked for, except any that an order of spins or orbitals brings, so the crystal may be unstable against one.", "The values with spin–orbit coupling rest on a further run, with no atom moved and the spins started along c. All the others leave it out. With Pa to Cm we haven't tested the coupling's effect on the formation energy against measurement, and it can differ much between functionals and between programs.", "The hull is built from a list of measured and predicted phases of these elements, in the same method. Most of those were relaxed by a learned potential and then loosely by DFT, which in a few left the potential's cell as it was.", "The energies of the metals with a U, and of O₂, F₂ and Cl₂, each have a shift that is fitted to measured formation enthalpies.", "The density takes Am's mass number as 243.", "The states at the Fermi level are averaged over about 0.1 eV.", "A label such as O1 counts that element's sites, in the structure's order.", "Our list of phases has no other structure of this formula, so none was compared.", "Nearly all the compounds of Am from which the hull is built are copies of like elements' compounds, so a missing competing phase is likelier than usual.", "A partly filled 5f shell has several states in r²SCAN, and a calculation can end in one that is up to 0.1 eV per atom above the lowest, with another gap and another ranking of the magnetic orders. In our tests against measurement, r²SCAN bound trivalent americium too weakly, by about 0.8 eV for each Am atom, and tetravalent by 0.4. So it can make americium divalent where it really isn't.", "The moments on americium are the spins alone, without the orbital moment. In trivalent americium, the usual kind, the orbital moment cancels the spin, so americium may really have no moment.", "Americium has no stable isotope, so this crystal is radioactive.", "r²SCAN+U can choose the wrong magnetic order, or give one to a crystal that really has none."], "caution": "Some of these results are doubtful; see the notes after them.", "structure": {"cell": {"a": 3.974, "c": 7.663}, "sites": [["Ba", "1a", 0, 0, 0], ["Mn", "2h", 0.5, 0.5, 0.2641], ["Am", "1b", 0, 0, 0.5], ["O", "1c", 0.5, 0.5, 0], ["O", "4i", 0, 0.5, 0.308]], "relaxed_in": "r²SCAN+U (U = 1.7 eV on Mn)", "before_relaxation": {"source": "a guess, made by putting other elements into another crystal's structure, with its cell estimated from like compounds, by learned potentials and a fit to DFT's volumes", "space_group": "P4/mmm", "cell": {"a": 3.929, "c": 7.719}, "sites": [["Ba", "1a", 0, 0, 0], ["Mn", "2h", 0.5, 0.5, 0.2646], ["Am", "1b", 0, 0, 0.5], ["O", "1c", 0.5, 0.5, 0], ["O", "4i", 0, 0.5, 0.3146]]}}, "values": {"formation_energy_eV_per_atom": -2.683, "energy_above_hull_meV_per_atom": 0, "band_gap_eV": 0.0, "states_at_fermi_level_per_eV_per_atom": 0.14, "unenhanced_sommerfeld_coefficient_mJ_per_K2_per_mol_of_atoms": 0.32, "density_g_per_cm3": 7.83, "volume_Å3_per_atom": 13.45, "magnetic_order": "ferrimagnetic", "kind_of_order_is_decided_in_this_method": false, "net_moment_μB_per_formula_unit": 5.93, "formation_energy_with_spin_orbit_eV_per_atom": -2.698, "band_gap_with_spin_orbit_eV": 0.0, "states_at_fermi_level_with_spin_orbit_per_eV_per_atom": null, "dimensions_of_bonding": 3, "is_polar": false, "nearest_neighbours_Å": {"Mn–O": 2.02, "Am–O": 2.47, "Ba–O": 2.81}, "neighbours": {"Ba": "12 O (4 at 2.81 and 8 at 3.09 Å) [BaO₁₂ cuboctahedron]", "Mn": "5 O at 2.02 Å [MnO₅ square pyramid]", "Am": "8 O at 2.47 Å [AmO₈ cube]", "O1": "2 Mn at 2.02 Å (180° apart) and 4 Ba at 2.81 Å", "O2": "2 Mn at 2.02 Å (161° apart), 2 Am at 2.47 Å and 2 Ba at 3.09 Å"}, "shortest_distances_of_other_pairs_Å": {"Mn–Am": 3.34, "Ba–Mn": 3.46, "Mn–Mn": 3.62, "Ba–Am": 3.83, "Ba–Ba": 3.97, "Am–Am": 3.97}, "lowest_mixture_of_other_formulas": [{"formula": "Am7O12", "space_group": "R-3", "share_of_atoms": 0.302, "formation_energy_eV_per_atom": -3.3, "structure_is_by_analogy": true}, {"formula": "BaMn2O3", "space_group": "Immm", "share_of_atoms": 0.286, "formation_energy_eV_per_atom": -2.311, "structure_is_from": "the Materials Project"}, {"formula": "Ba2Mn2O5", "space_group": "Ama2", "share_of_atoms": 0.286, "formation_energy_eV_per_atom": -2.559, "structure_is_from": "our own calculations"}, {"formula": "MnO", "space_group": "Fm-3m", "share_of_atoms": 0.127, "formation_energy_eV_per_atom": -1.97, "structure_is_from": "the Materials Project"}], "energy_above_that_mixture_meV_per_atom": -46}, "notes_on_the_results": {"notes": ["Through its 12 O, Ba shares faces with 4 Ba, 8 Mn and 2 Am, and corners with 4 Ba and 8 Am. Through its 5 O, Mn shares faces with 4 Ba, edges with 4 Am, and corners with 5 Mn (Mn–O–Mn 161 to 180°). Through its 8 O, Am shares faces with 2 Ba, edges with 8 Mn and 4 Am, and corners with 8 Ba.", "The formation energy is relative to bcc Ba, Mn's fitted energy, distorted double hcp Am (antiferromagnetic in r²SCAN, unlike the real metal) and O₂'s fitted energy.", "The relaxed crystal is itself among the listed phases, one built by analogy with a form of BaNdMn₂O₅.", "The magnetic order is undecided, since the lowest states are too close to rank with confidence.", "In its magnetic order, a distortion shifts atoms by up to 0.01 Å, which is averaged out in the structure that is given.", "Occupations of the d shells' natural orbitals, out of 1 for each spin, with U = 1.7 eV on Mn: Mn, majority 1.00, 0.99 × 2, 0.95, 0.76 and minority 0.16, 0.13, 0.07 × 2, 0.06.", "The electrons with a U may settle in several states, and this is the lowest that a search found in this cell.", "Its electrons could fill whole bands, but these overlap the next by at least 1.99 eV. r²SCAN puts the filled 5f levels of americium too high and the empty ones too low, which can close a gap, and then makes its magnetic order unreliable.", "The crystal comes out as a metal with its U, which suits insulators: a U favours moments, and an order of charges or orbitals that would open a gap can be missed.", "r²SCAN+U can leave a compound of trivalent Mn without a gap, and in another magnetic order, where the real one is an insulating antiferromagnet.", "No value is given for the states at the Fermi level with spin–orbit coupling, since the states vary too steeply with energy there for an average to describe them."]}, "run_times": {"relaxation_and_ground_state": ["r²SCAN+U single point, 20 runs (spin-polarised): from 19 s (9 atoms, 64 k-points) to 3.4 min (9 atoms, 784 k-points) on 4 vCPUs (Intel Xeon), summing to 17 min.", "r²SCAN+U single point, 3 runs (18 atoms, spin-polarised): from 10 s (72 k-points, light settings) to 64 s (392 k-points) on 16 vCPUs (Intel Xeon), summing to 99 s.", "r²SCAN+U search for the lowest filling of the orbitals, 2 runs (9 atoms, 18 k-points, spin-polarised, light settings): 11 to 34 s each on 4 vCPUs (Intel Xeon).", "r²SCAN+U relaxation, 3 runs (spin-polarised): from 85 s (9 atoms, 300 k-points, 7 steps) to 2.0 min (9 atoms, 294 k-points, 6 steps) on 16 vCPUs (Intel Xeon), summing to 5.0 min.", "r²SCAN+U single point with band energies (9 atoms, 784 k-points, bands at 186 k-points, spin-polarised): 47 s on 16 vCPUs (Intel Xeon).", "r²SCAN+U single point with density of states (9 atoms, 144 k-points, 1,152-point k-mesh for the density of states, spin-polarised): 21 s on 16 vCPUs (Intel Xeon).", "r²SCAN+U+SOC single point with density of states (9 atoms, 144 k-points, 1,152-point k-mesh for the density of states): 65 s on 16 vCPUs (Intel Xeon).", "Together these used 3.5 vCPU-hours."]}}